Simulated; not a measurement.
{"formula": "PbMn(SO4)2", "space_group": "P4_32_12", "property": "electronic permittivity and Born charges", "method": {"name": "HSE06 perturbation theory, with the ions held, on the structure from r²SCAN+U (U = 1.7 eV on Mn), in its magnetic order and averaged over that order's domains", "program": "dft", "known_error": "In our tests of HSE06 on 15 magnetic insulators, beside four in which it gave no value or didn't finish, the electronic permittivity was typically 6% from the measured one, and no crystal's mean error was much over 10%, except in two compounds of Eu, whose values were 20 and 51% too high."}, "notes": ["The indices and the reflectance, at normal incidence, hold well below the gap and above the vibrations, and the polarisability is by Clausius and Mossotti's relation. A single permittivity is a mean over directions, and the single index and the reflectance follow from the mean electronic permittivity. The principal indices are listed lowest first, and the birefringence is their spread.", "Tensors have x along a and y in the plane of a and b, and a Born tensor is that of the atom at its site's listed position, with a row for each direction of the field. An element's sites are numbered in the structure's order.", "The structure's stability wasn't tested in HSE06.", "The values leave out spin–orbit coupling.", "The remaining notes are on the crystal's structure and ground state.", "In our tests on oxides of divalent Mn or Ni, the gap in r²SCAN with a U was mostly too narrow, by up to 1.8 eV.", "With spin–orbit coupling a gap in r²SCAN+U is usually too narrow, so it needn't be nearer the real one than the gap without.", "r²SCAN+U can choose the wrong magnetic order, or give one to a crystal that really has none."], "caution": "The crystal's structure or ground state is in some doubt; see the notes after the results.", "values": {"electronic_permittivity": 2.99, "refractive_index": 1.73, "principal_refractive_indices": [1.72, 1.733, 1.733], "birefringence": 0.013, "reflectance_below_the_gap": 0.071, "electronic_polarisability_Å3_per_formula_unit": 15.1, "electronic_permittivity_tensor": [[3.0, 0, 0], [0, 3.0, 0], [0, 0, 2.96]], "born_charges_e": [{"site": "Pb", "mean": 3.37, "tensor": [[3.43, 0.54, 0.02], [0.54, 3.43, -0.02], [0.07, -0.07, 3.25]]}, {"site": "Mn", "mean": 2.7, "tensor": [[2.64, 0.16, -0.04], [0.16, 2.64, 0.04], [0.09, -0.09, 2.81]]}, {"site": "S", "mean": 3.74, "tensor": [[3.6, 0.01, 0.08], [-0.45, 4.04, -0.23], [-0.14, -0.17, 3.59]]}, {"site": "O1", "mean": -1.56, "tensor": [[-2.39, -0.46, 0.14], [-0.42, -1.4, 0.03], [0.05, 0.03, -0.9]]}, {"site": "O2", "mean": -1.78, "tensor": [[-2.4, -0.62, 0.05], [-0.44, -2.05, 0.03], [0.02, 0.05, -0.88]]}, {"site": "O3", "mean": -1.77, "tensor": [[-2.01, -0.13, 0.34], [-0.11, -0.87, 0.18], [0.14, 0.29, -2.44]]}, {"site": "O4", "mean": -1.66, "tensor": [[-1.69, 0.01, -0.47], [-0.02, -0.9, 0.02], [-0.32, 0.06, -2.4]]}]}, "structure": {"cell": {"a": 6.774, "c": 13.818}, "sites": [["Pb", "4a", 0.2492, 0.2492, 0], ["Mn", "4a", 0.6659, 0.6659, 0], ["S", "8b", 0.1744, 0.7543, 0.0073], ["O", "8b", 0.0099, 0.3599, 0.4953], ["O", "8b", 0.1107, 0.1597, 0.2644], ["O", "8b", 0.115, 0.7905, 0.5767], ["O", "8b", 0.1212, 0.8295, 0.4049]], "relaxed_in": "r²SCAN+U (U = 1.7 eV on Mn)", "starting_structure": "a measured one from the Crystallography Open Database"}, "ground_state": {"method": "r²SCAN+U", "program": "dft", "energy_above_hull_meV_per_atom": 0, "magnetic_order": "antiferromagnetic"}, "notes_on_the_results": {"notes": ["The remaining notes are on the crystal's structure and ground state.", "The ground state's band edges weren't searched for again with spin–orbit coupling, so its gap with that may be too wide."]}, "run_times": {"this_property": ["HSE06 single point (96 atoms, 4 k-points, spin-polarised): 2.5 min on 16 vCPUs (Intel Xeon).", "HSE06 DFPT permittivity and Born charges with their ground state (96 atoms, 4 k-points, further k-points of its own for the field's response, spin-polarised): 36 min on 32 vCPUs (Intel Xeon).", "Together these used 20 vCPU-hours."]}}